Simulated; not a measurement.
{"formula": "Mg2Sn", "space_group": "Fm-3m", "property": "the elastic constants, and the bulk, shear and Young's moduli", "method": {"name": "small strains, starting from the crystal as relaxed in PBE+D3", "program": "our DFT code", "run_in": "PBE+D3", "as_run": ["Our DFT code strained the relaxed crystal, in PBE+D3."], "in_general": "The cell is strained slightly along each independent direction, its atoms are relaxed, and the elastic constants are read from the stresses, in the ground state's own method and magnetic order. The moduli are Hill's means for a dense polycrystal at 0 K. They say how a perfect crystal gives at first, and nothing of when it yields or breaks. Our DFT code, VASP or ABINIT gives the forces and stresses, and our own scripts fit the constants to them. Outside our DFT code they also relax the atoms, and they correct VASP's stress for its cutoff."}, "notes": ["Our DFT code strained the relaxed crystal, in PBE+D3."], "structure": {"cell": {"a": 6.712}, "sites": [["Mg", "8c", 0.25, 0.25, 0.25], ["Sn", "4a", 0, 0, 0]], "relaxed_in": "PBE+D3", "starting_structure": "a measured one from the Crystallography Open Database"}, "values": {"bulk_modulus_in_GPa": 45, "shear_modulus_in_GPa": 31, "Young's_modulus_in_GPa": 75}, "notes_on_the_results": {"notes": ["Elastic constants in GPa (atoms relaxed under strains of about 2%): C₁₁ = 79.0, C₁₂ = 28.3, C₄₄ = 34.7.", "A polycrystal, by Hill's mean: bulk modulus 45.2 GPa, shear modulus 30.6 GPa, Young's modulus 74.9 GPa, Poisson's ratio 0.22."]}, "run_times": {"this_calculation": ["Our DFT code, PBE+D3 relaxation in a fixed cell for the elastic constants, 2 runs (3 atoms, 16×16×16 k-mesh, 3 steps): 6 to 7 s each on 16 vCPUs (AMD EPYC)."]}}